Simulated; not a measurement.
{"formula": "Rh3Cu4", "space_group": "I4/mmm", "property": "orbital make-up of the electronic states", "method": {"name": "r²SCAN, with Löwdin's projections of the states", "program": "our DFT code", "known_error": "In our tests on 61 crystals, our DFT code and VASP agreed within 0.05 eV on a centre and 1 point on a share nine times in ten, but another choice of orbitals often changes a share by 10 to 60% of itself, and typically moves a centre by 0.1 eV, or by 0.3 for an early metal's d and 0.7 for a metal's p."}, "notes": ["Our DFT code projects the states on free atoms' orbitals, made orthogonal by Löwdin's method, and our own script averages over energy, so counts and shares are approximate.", "A shell's centre is the mean energy of the middle 80% of its filled states, over all its element's atoms, and its marks are the means around their 10% and 90% points. Its count includes its share of the bonds, so a formally empty shell has one too.", "Energies are from the Fermi level, and states are counted down to −12 eV. A shell may have gaps between its marks, so its centre is a mean and needn't be a level. Weight in a distant band can pull a mark far out, and the centre too.", "Densities of states are of both spins, and are converged to about 5%, except beside narrow peaks and in dips. Those at the Fermi level are averaged over about 0.1 eV, so beside a steep edge they take in its tail.", "The rest of the states lies in shells that aren't named, such as most elements' outer s, or in no orbital, as between the atoms. Most metals' empty p shells aren't projected on, so their neighbours' counts and shares take in part of that weight.", "The remaining notes are on the crystal's structure and ground state.", "r²SCAN can give a metal moments that are too large, or that the real one lacks, and can choose the wrong order."], "caution": "The crystal's structure or ground state is in some doubt; see the notes after the results.", "structure": {"cell": {"a": 2.678, "c": 24.524}, "sites": [["Rh", "2a", 0, 0, 0], ["Rh", "4e", 0, 0, 0.2871], ["Cu", "4e", 0, 0, 0.1385], ["Cu", "4e", 0, 0, 0.4274]], "relaxed_in": "r²SCAN", "starting_structure": "a calculated one from the Alexandria database"}, "values": {"filled_shells": {"Rh 4d": {"electrons_per_atom": 8.3, "centre_eV": -2.83, "lower_mark_eV": -5.3, "upper_mark_eV": -0.5}, "Cu 3d": {"electrons_per_atom": 9.7, "centre_eV": -2.75, "lower_mark_eV": -4.3, "upper_mark_eV": -1.4}}, "states_at_the_fermi_level_per_eV_per_atom": 0.82, "mean_states_per_eV_per_atom_in_ranges_from_the_fermi_level": {"−1.5 to 0 eV": 1.19, "−0.3 to 0 eV": 0.83, "0 to 0.3 eV": 0.92, "0 to 1.5 eV": 0.51}, "shares_at_the_fermi_level_percent": {"Rh 4d": 74, "Cu 3d": 15, "the rest": 11}, "states_at_the_fermi_level_per_eV_per_atom_of_its_element": {"Rh 4d": 1.42, "Cu 3d": 0.21}}, "ground_state": {"method": "r²SCAN", "program": "our DFT code", "energy_above_hull_meV_per_atom": 48, "magnetic_order": "antiferromagnetic", "kind_of_order_is_decided_in_this_method": false}, "notes_on_the_results": {"notes": ["Within 1.5 eV of the Fermi level the density of states, per eV and atom and averaged over about 0.1 eV, is highest (1.80) at the lower end of that range. Within 1.5 eV of the Fermi level it is lowest (0.25) at the upper end of that range.", "The remaining notes are on the crystal's structure and ground state.", "The magnetic order is undecided, since the lowest states are too close to rank with confidence.", "The ground state leaves out spin–orbit coupling, which is strong on Rh, and can change or remove the moments, and with them the order and any gap."]}, "run_times": {"this_property": ["Our DFT code, r²SCAN single point with density of states, 2 runs (14 atoms, 1,728-point k-mesh for the density of states, spin-polarised): 41 s (1,200 k-points) and 90 s (507 k-points) on 16 vCPUs."]}}